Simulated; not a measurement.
{"material": "amorphous Al₀.₈Si₀.₂O₀.₃₆N₀.₈₃ on 4H-SiC", "family": "amorphous insulators on GaN and silicon carbide", "design": {"channel": "4H-SiC", "host": "Al", "guest": "Si", "share": 0.2, "nitrogen": 0.7}, "what": "one cell of amorphous Al₀.₈Si₀.₂O₀.₃₆N₀.₈₃", "formula": "Al48N50O21Si12", "method": "Quenched from the melt with the learned potential PET-MAD, which also gave the vibrations, and relaxed with its cell in r²SCAN (our DFT code). The gap with vibrations is from one snapshot, so its difference from the gap at rest is noisy. A gap is at Γ. It passes over one filled level for every 20 anions, and up to as many empty ones that are spread over fewer than ten atoms. Our DFT code is version 0.2.0, and VASP is version 6.6.1, in our patched build r10. PET-MAD gives forces in two ways, as the gradient of its energy and by a quicker direct prediction, which needn't agree with it. This cell was quenched with the gradient, and the glasses in the method's own check against measurements with the direct forces. The optical permittivity is from r²SCAN in VASP.", "check_against_measurements": {"summary": "Barriers for holes were compared with 18 photoemission values from three groups, mostly of simple oxides on GaN. A change of insulator within one group's values was 0.63 eV off, against 1.03 eV for predicting no change, but among the metal oxides alone it was hardly better than predicting no change. Barriers for electrons failed the same check (1.6 eV off, no better than no change), and oxynitrides, the interface's own dipole and the other properties are unchecked.", "properties": {"barrier for holes": {"bar": "missed, with an error in a change of 0.63 eV, where 0.5 was allowed and predicting no change gives 1.03", "least_change_taken_as_resolved": "0.65 eV"}}, "failed": {"barrier for electrons": "an error in a change of 1.63 eV, against a bar of 0.50 and 1.60 for predicting no change"}}, "known_limit": "Against 12 measured cases on GaN and SiC, ten of this method's conduction edges were within about 0.8 eV, as often high as low. MgO's was about 3 eV too low, and that of an oxide of Al and Ti 1.5 eV too high. So a change in the barrier for electrons between insulators was no better than predicting none.", "caveats": ["By our own rule, a cell is partly crystallised if its cations' strongest Bragg peak is over half a perfect crystal's. Glassy ones have 0.15 to 0.4 of it, and some lie between.", "The hybrid's gaps of these glasses can miss those of real films by about 2 eV either way. Silica's is 9.9 eV against a measured 8.9 (Afanas'ev and Stesmans, 2000), and MgO's barriers on GaN are 2.3 eV for holes and 0.1 for electrons, against a measured 1.2 and 2.8 (Supardan and colleagues, 2019)."], "quench_ps": 13.8, "partly_crystallised": false, "density_g_cm3": 3.117, "optical_permittivity_zz": 3.955, "gap_ev": {"r2scan": 3.284, "hse06": 4.076, "dielectric_dependent_pbe0": 4.839, "dielectric_dependent_pbe0_with_vibrations": 4.715}, "cations": {"Al": {"anions_around": 4.229, "median_bond_angstrom": 1.894}, "Si": {"anions_around": 4.083, "median_bond_angstrom": 1.723}}, "largest_force_left_ev_angstrom": 0.025, "structure_from_learned_potential": {"lattice_angstrom": [[11.253, 0.0, 0.0], [0.0, 11.253, 0.0], [0.0, 0.0, 11.253]], "sites_fractional": [["O", 0.2864, 0.2832, 0.0698], ["N", 0.1218, 0.3352, 0.2391], ["Al", 0.2673, 0.481, 0.5658], ["N", 0.6102, 0.1012, 0.2264], ["O", 0.9354, 0.5159, 0.1938], ["Al", 0.42, 0.8219, 0.3098], ["O", 0.1593, 0.5123, 0.0991], ["Si", 0.4086, 0.9232, 0.7014], ["N", 0.5781, 0.7909, 0.3757], ["Al", 0.8809, 0.1054, 0.6851], ["N", 0.5894, 0.6684, 0.5775], ["Al", 0.2565, 0.1593, 0.979], ["O", 0.743, 0.4172, 0.4517], ["Al", 0.9028, 0.1801, 0.443], ["O", 0.8276, 0.0084, 0.0909], ["Al", 0.7394, 0.7769, 0.2423], ["N", 0.6819, 0.2512, 0.021], ["Al", 0.9935, 0.3343, 0.706], ["Al", 0.8115, 0.3356, 0.972], ["N", 0.2649, 0.3777, 0.4403], ["Al", 0.6317, 0.5277, 0.9483], ["Al", 0.1199, 0.8763, 0.2962], ["Al", 0.1656, 0.1104, 0.3597], ["Al", 0.2916, 0.3146, 0.2223], ["O", 0.1331, 0.8203, 0.1542], ["O", 0.8512, 0.6246, 0.7514], ["Al", 0.237, 0.6484, 0.8279], ["N", 0.8165, 0.7162, 0.1127], ["N", 0.0189, 0.4645, 0.3919], ["Al", 0.367, 0.5581, 0.3069], ["Al", 0.2124, 0.4036, 0.9943], ["N", 0.3868, 0.7005, 0.2029], ["N", 0.276, 0.6318, 0.5157], ["N", 0.7886, 0.9149, 0.3258], ["N", 0.4023, 0.4262, 0.2183], ["N", 0.4238, 0.4391, 0.6406], ["Si", 0.0685, 0.738, 0.9376], ["N", 0.7728, 0.6408, 0.3626], ["Al", 0.4154, 0.6776, 0.5974], ["Al", 0.6989, 0.6204, 0.7], ["Al", 0.127, 0.8854, 0.786], ["Si", 0.8798, 0.5912, 0.0733], ["N", 0.5179, 0.2435, 0.4524], ["Si", 0.7727, 0.37, 0.5855], ["Si", 0.6678, 0.9587, 0.8188], ["Al", 0.9404, 0.7441, 0.6868], ["Al", 0.7228, 0.773, 0.9918], ["N", 0.6371, 0.6661, 0.8576], ["N", 0.7829, 0.2198, 0.573], ["N", 0.0716, 0.219, 0.45], ["N", 0.9146, 0.3608, 0.8397], ["N", 0.7882, 0.4987, 0.9888], ["N", 0.5526, 0.8749, 0.7503], ["Si", 0.0851, 0.4956, 0.2362], ["Al", 0.022, 0.5046, 0.549], ["Al", 0.3855, 0.3039, 0.5319], ["N", 0.0929, 0.7192, 0.784], ["O", 0.4038, 0.1686, 0.9005], ["N", 0.6274, 0.8455, 0.1264], ["O", 0.7215, 0.0452, 0.7129], ["Si", 0.6236, 0.6514, 0.4236], ["N", 0.8691, 0.1874, 0.2727], ["Al", 0.1178, 0.9711, 0.0801], ["N", 0.7751, 0.8784, 0.8819], ["Al", 0.0054, 0.2171, 0.9061], ["Al", 0.8908, 0.9708, 0.9453], ["Al", 0.8903, 0.7211, 0.4564], ["O", 0.8991, 0.1014, 0.861], ["Al", 0.8158, 0.4812, 0.3174], ["Si", 0.2135, 0.355, 0.7636], ["N", 0.9157, 0.0365, 0.5205], ["O", 0.0861, 0.1278, 0.0398], ["Al", 0.4665, 0.137, 0.3216], ["N", 0.8068, 0.799, 0.5778], ["N", 0.3969, 0.6666, 0.764], ["N", 0.0661, 0.0262, 0.2488], ["N", 0.0445, 0.7965, 0.419], ["O", 0.0194, 0.8976, 0.6749], ["N", 0.1604, 0.2795, 0.8853], ["N", 0.4566, 0.8024, 0.9624], ["N", 0.2218, 0.7269, 0.9743], ["Al", 0.9003, 0.5238, 0.8619], ["N", 0.0411, 0.895, 0.9441], ["Al", 0.5967, 0.3813, 0.3902], ["Al", 0.5688, 0.206, 0.9135], ["Al", 0.5519, 0.4795, 0.1968], ["Al", 0.5875, 0.8374, 0.562], ["O", 0.9796, 0.6462, 0.5653], ["N", 0.1912, 0.0257, 0.5054], ["N", 0.287, 0.9232, 0.7912], ["O", 0.5705, 0.5859, 0.0825], ["N", 0.5337, 0.5408, 0.3671], ["Al", 0.0087, 0.2186, 0.1697], ["Al", 0.4052, 0.1717, 0.7445], ["N", 0.6864, 0.4489, 0.6777], ["Al", 0.6556, 0.0073, 0.0883], ["N", 0.5617, 0.2304, 0.7304], ["N", 0.1288, 0.4339, 0.6575], ["Al", 0.1481, 0.1637, 0.5946], ["O", 0.4376, 0.0554, 0.6473], ["N", 0.2619, 0.4795, 0.8531], ["O", 0.6099, 0.0426, 0.9295], ["Al", 0.33, 0.9415, 0.4724], ["Al", 0.6144, 0.9605, 0.3381], ["O", 0.938, 0.2837, 0.0487], ["N", 0.182, 0.609, 0.2899], ["Al", 0.7125, 0.2345, 0.1869], ["N", 0.6835, 0.3893, 0.2431], ["O", 0.6431, 0.9926, 0.5075], ["Al", 0.0459, 0.9365, 0.5255], ["N", 0.4443, 0.9817, 0.3565], ["O", 0.2684, 0.0009, 0.0304], ["Si", 0.5616, 0.3821, 0.7238], ["Al", 0.2286, 0.6855, 0.1381], ["Si", 0.5106, 0.7474, 0.8377], ["Al", 0.3152, 0.8718, 0.9486], ["Si", 0.1202, 0.3482, 0.3945], ["N", 0.4131, 0.8424, 0.5741], ["Si", 0.1862, 0.7057, 0.415], ["O", 0.3048, 0.1726, 0.2964], ["Al", 0.8814, 0.0231, 0.2428], ["N", 0.9851, 0.6181, 0.9697], ["N", 0.0283, 0.1801, 0.6985], ["Al", 0.7969, 0.9355, 0.4922], ["Al", 0.6323, 0.1394, 0.5994], ["N", 0.5316, 0.4265, 0.8668], ["N", 0.2832, 0.2456, 0.6663], ["O", 0.9092, 0.4128, 0.6005], ["Al", 0.5053, 0.7342, 0.0973], ["N", 0.2637, 0.8296, 0.3695], ["Al", 0.4101, 0.5062, 0.7987]]}, "structure_after_r2scan": {"lattice_angstrom": [[10.873, -0.05, -0.013], [-0.05, 11.485, -0.094], [-0.013, -0.094, 11.386]], "sites_fractional": [["O", 0.289, 0.2841, 0.0685], ["N", 0.1213, 0.3401, 0.2386], ["Al", 0.2678, 0.4842, 0.5669], ["N", 0.6089, 0.1018, 0.2251], ["O", 0.9374, 0.5192, 0.1921], ["Al", 0.4225, 0.8187, 0.306], ["O", 0.1644, 0.5134, 0.099], ["Si", 0.416, 0.9241, 0.7004], ["N", 0.5836, 0.7865, 0.3682], ["Al", 0.8792, 0.1079, 0.6819], ["N", 0.5881, 0.6658, 0.5767], ["Al", 0.2545, 0.1582, 0.9841], ["O", 0.7346, 0.4138, 0.4503], ["Al", 0.9004, 0.178, 0.4402], ["O", 0.8303, 0.0087, 0.0906], ["Al", 0.733, 0.7785, 0.2476], ["N", 0.6817, 0.251, 0.0214], ["Al", 0.9863, 0.3403, 0.7016], ["Al", 0.809, 0.3418, 0.9733], ["N", 0.2619, 0.382, 0.4431], ["Al", 0.6284, 0.5334, 0.948], ["Al", 0.1176, 0.8664, 0.2966], ["Al", 0.1656, 0.1058, 0.3582], ["Al", 0.2941, 0.3128, 0.2191], ["O", 0.1301, 0.8144, 0.1545], ["O", 0.8498, 0.6214, 0.7479], ["Al", 0.232, 0.6478, 0.8299], ["N", 0.8142, 0.7157, 0.1204], ["N", 0.0086, 0.4611, 0.3909], ["Al", 0.367, 0.5593, 0.2951], ["Al", 0.2179, 0.4033, 0.9931], ["N", 0.3847, 0.7008, 0.1985], ["N", 0.2657, 0.6348, 0.5263], ["N", 0.79, 0.9192, 0.324], ["N", 0.4046, 0.4257, 0.214], ["N", 0.4175, 0.4329, 0.6462], ["Si", 0.067, 0.7451, 0.9402], ["N", 0.7751, 0.6373, 0.3673], ["Al", 0.4106, 0.6882, 0.5978], ["Al", 0.6917, 0.6068, 0.7011], ["Al", 0.1282, 0.8867, 0.7866], ["Si", 0.8788, 0.5941, 0.0764], ["N", 0.5102, 0.2453, 0.4467], ["Si", 0.7625, 0.3637, 0.5797], ["Si", 0.6728, 0.9559, 0.823], ["Al", 0.9403, 0.743, 0.6884], ["Al", 0.7282, 0.779, 0.9976], ["N", 0.6391, 0.6646, 0.8564], ["N", 0.7755, 0.2158, 0.5708], ["N", 0.0723, 0.2181, 0.4452], ["N", 0.9109, 0.367, 0.8377], ["N", 0.7871, 0.5005, 0.9907], ["N", 0.5597, 0.87, 0.751], ["Si", 0.0871, 0.4949, 0.2343], ["Al", 0.0169, 0.5049, 0.5485], ["Al", 0.3804, 0.304, 0.5327], ["N", 0.0885, 0.7249, 0.7872], ["O", 0.4023, 0.1631, 0.9015], ["N", 0.6263, 0.8481, 0.1271], ["O", 0.7226, 0.0431, 0.7179], ["Si", 0.6216, 0.6503, 0.4226], ["N", 0.8736, 0.1853, 0.2683], ["Al", 0.1225, 0.9714, 0.0887], ["N", 0.7829, 0.8776, 0.8845], ["Al", 0.0023, 0.2283, 0.893], ["Al", 0.8972, 0.9781, 0.9469], ["Al", 0.8879, 0.7202, 0.4599], ["O", 0.9053, 0.1026, 0.8606], ["Al", 0.8228, 0.4797, 0.3247], ["Si", 0.2147, 0.3558, 0.7615], ["N", 0.9211, 0.0394, 0.5215], ["O", 0.0938, 0.1279, 0.0557], ["Al", 0.4653, 0.1343, 0.321], ["N", 0.8006, 0.8063, 0.5745], ["N", 0.3938, 0.668, 0.7615], ["N", 0.0689, 0.013, 0.2538], ["N", 0.0422, 0.7947, 0.4224], ["O", 0.0231, 0.8955, 0.6717], ["N", 0.1656, 0.2793, 0.884], ["N", 0.462, 0.8028, 0.96], ["N", 0.2239, 0.7287, 0.9733], ["Al", 0.8989, 0.5281, 0.8631], ["N", 0.0475, 0.8995, 0.9465], ["Al", 0.5864, 0.3817, 0.3823], ["Al", 0.5712, 0.1961, 0.9152], ["Al", 0.5582, 0.4796, 0.1919], ["Al", 0.6106, 0.8318, 0.574], ["O", 0.9775, 0.6458, 0.5664], ["N", 0.1956, 0.0277, 0.5043], ["N", 0.2925, 0.9267, 0.7918], ["O", 0.5679, 0.5875, 0.0821], ["N", 0.5301, 0.5421, 0.3631], ["Al", 0.009, 0.2267, 0.1627], ["Al", 0.4017, 0.1683, 0.7476], ["N", 0.6809, 0.4431, 0.6755], ["Al", 0.654, 0.0054, 0.0925], ["N", 0.5629, 0.2302, 0.7397], ["N", 0.1266, 0.4342, 0.6578], ["Al", 0.144, 0.1649, 0.591], ["O", 0.4547, 0.0553, 0.6544], ["N", 0.2563, 0.4824, 0.8536], ["O", 0.6121, 0.0383, 0.9321], ["Al", 0.3326, 0.9375, 0.4698], ["Al", 0.6153, 0.9614, 0.3411], ["O", 0.9432, 0.2882, 0.0405], ["N", 0.1829, 0.6068, 0.293], ["Al", 0.7119, 0.2346, 0.1853], ["N", 0.6881, 0.3891, 0.2414], ["O", 0.6448, 0.9903, 0.5088], ["Al", 0.0508, 0.9358, 0.5258], ["N", 0.4428, 0.9792, 0.3524], ["O", 0.2754, 0.0, 0.0335], ["Si", 0.5572, 0.3775, 0.7309], ["Al", 0.2249, 0.6825, 0.1334], ["Si", 0.5122, 0.7462, 0.8364], ["Al", 0.3184, 0.8744, 0.9482], ["Si", 0.1164, 0.3484, 0.3928], ["N", 0.4186, 0.8467, 0.5736], ["Si", 0.1844, 0.7029, 0.4184], ["O", 0.3024, 0.1732, 0.2912], ["Al", 0.8871, 0.0229, 0.2402], ["N", 0.9825, 0.6258, 0.9708], ["N", 0.0242, 0.1901, 0.6968], ["Al", 0.8016, 0.9387, 0.4867], ["Al", 0.6249, 0.1293, 0.6089], ["N", 0.5278, 0.4336, 0.8669], ["N", 0.2818, 0.2415, 0.6648], ["O", 0.9029, 0.4102, 0.5945], ["Al", 0.5044, 0.7342, 0.0941], ["N", 0.2653, 0.8225, 0.3723], ["Al", 0.4079, 0.5112, 0.7948]]}, "run_times": ["r²SCAN and HSE06 on the channel's crystal in our DFT code (8 atoms): 8 s on 16 vCPUs (Intel Xeon).", "melt and quench of the insulator on the channel with PET-MAD, 10 runs (308 atoms): 1,050 to 4,921 s each on 16 vCPUs (AMD EPYC, Intel Xeon).", "r²SCAN relaxation of the stack in our DFT code, 10 runs (404 atoms): 134 to 427 s each on 16 vCPUs (AMD EPYC, Intel Xeon).", "melt, quench and vibrations of the glass with PET-MAD, on its energy's gradient, 6 runs (131 atoms): 5,900 to 5,985 s each on 4 vCPUs (AMD EPYC).", "r²SCAN relaxation of the glass in our DFT code, 6 runs (131 atoms): 82 to 400 s each on 16 vCPUs (AMD EPYC, Intel Xeon).", "levels of the glass in our DFT code, once with HSE06 and twice with dielectric-dependent PBE0, 6 runs (131 atoms): 157 to 368 s each on 16 vCPUs (AMD EPYC, Intel Xeon)."]}